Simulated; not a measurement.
{"formula": "NbIrGe", "space_group": "Pnma", "property": "optical response and colour of a metal", "method": {"name": "r²SCAN", "program": "dft", "known_error": "In our tests on 21 metals, its reflectance near 633 nm missed the measured one by 4 percentage points in the median, but by 19 to 28 in copper, TiN and AuAl₂, and in an earlier test by 38 in VN."}, "notes": ["The spectrum is that of independent particles, without local fields or spin–orbit coupling. The free electrons' damping isn't calculated, but taken as 0.1 eV. The transitions between bands are smeared by 0.1 eV, and their lifetimes, which would smooth peaks and dips, are left out.", "A reflectance is a flat surface's at normal incidence, and the colour is that of its mirror reflection in daylight. They and ε are means over polarisations. The film is free-standing and has that mean ε, and the sunlight is AM1.5G. The sphere is far smaller than the wavelength, and a value for a range is a mean over photon energy.", "The lowest plasmon is taken as the first energy at which ε₁ rises through zero with an ε₂ under 2, or under 5 if that zero is sharp. The strongest peak of energy loss can lie far higher. Over 8 eV ε₁ often grazes zero, so the plasmon can be many eV wide, and another zero could have counted. Its energy hasn't been tested against measurement.", "The remaining notes are on the crystal's structure and ground state.", "A real form can lie above another if it is made at high pressure or temperature. DFT can also misrank two forms, as r²SCAN puts rutile above anatase, and hcp Co above bcc."], "values": {"unscreened_plasma_energy_of_free_electrons_eV": 1.82, "least_unscreened_plasma_energy_over_polarisations_eV": 1.54, "polarisation_of_plasmon_and_onset": "along b", "lowest_plasmon_eV": 22.43, "interband_onset_eV": null, "reflectance_percent": {"450 nm": 51, "550 nm": 55, "633 nm": 55, "650 nm": 55}, "permittivity_at_633_nm": {"ε1": 8.4, "ε2": 27}, "interband_ε2": {"0.5 eV": 40, "0.75 eV": 42, "1 eV": 30, "1.25 eV": 32, "1.5 eV": 36, "2 eV": 27, "3 eV": 19, "5 eV": 12}, "colour_CIELAB": {"L*": 79, "a*": -1, "b*": 3, "C*": 3}, "sunlight_absorbed_by_an_opaque_piece_percent": 44, "daylight_through_a_10_nm_film_percent": 17, "width_of_hyperbolic_range_eV": 0.0, "absorption_of_a_small_sphere_in_water_um2_per_um3": {"400 to 700 nm": 11, "700 to 1350 nm": 3.2}, "mean_interband_ε2_from_800_to_2500_nm": 36}, "structure": {"cell": {"a": 6.491, "b": 3.887, "c": 7.41}, "sites": [["Nb", "4c", 0.0255, 0.25, 0.1776], ["Ir", "4c", 0.1434, 0.25, 0.5623], ["Ge", "4c", 0.2608, 0.25, 0.8767]], "relaxed_in": "r²SCAN", "starting_structure": "a measured one from the Crystallography Open Database"}, "ground_state": {"method": "r²SCAN", "program": "dft", "energy_above_hull_meV_per_atom": 138, "magnetic_order": "none"}, "notes_on_the_results": {"notes": ["The free electrons' plasma energy is 1.82 eV (1.9 along a, 2.0 along b and 1.5 along c). The plasmon is given for light polarised along b, where the crystal conducts best. That polarisation's ε₁ first rises through zero at 0.19 eV, but with an ε₂ of 86 that is too damped to count as a plasmon. The lowest zero that is sharp, or has little loss, is the plasmon at 22.43 eV.", "Up to 8 eV, the mean ε₂ of the transitions between bands has local peaks of 43 at 0.6 eV and 36 at 1.5 eV. For light polarised along b, the ε₂ of the transitions between bands is already over 1 at 0.3 eV, the lowest energy that is looked at, so no onset is given. A clear window, in which it stays under 1 just above the plasmon, is looked for only where the plasmon lies under 5 eV.", "At 633 nm, depending on the polarisation, it reflects 49% along a, 58% along b and 57% along c, a contrast of 8 points by the unrounded values.", "The absorption of a small sphere of it in water has no strong, clear peak between 0.5 and 5 eV, but rises to 40 μm² per μm³ by 5 eV. The sphere's plasmon needs ε₁ near −3.5 and a small ε₂.", "From 3.10 eV to 5.66 eV, ε₁ is negative for one polarisation and positive for another, and that is the widest of several such stretches. But to count as hyperbolic it has to be larger in size than ε₂ in both, and no such range is 0.05 eV wide. Within that stretch it comes nearest at 4.56 eV, where ε is 1.2 + 13i along a, 3.0 + 11i along b and −2.8 + 12i along c.", "The remaining notes are on the crystal's structure and ground state.", "The crystal lies 138 meV per atom above another structure of this formula, one from Alexandria in space group F-43m."]}, "run_times": {"this_property": ["r²SCAN single point with independent-particle optics (12 atoms, 320 k-points, 97 empty bands): 43 min on 4 vCPUs (AMD EPYC)."]}}